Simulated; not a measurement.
{"formula": "Ce2NpO6", "space_group": "P-3m1", "property": "band gap", "method": {"name": "HSE06, without phonons or spin–orbit coupling", "program": "dft", "known_error": "We have no test on such magnets, and in our tests on four magnetic dioxides of actinides HSE06 missed the measured gap by 0.3 eV on average."}, "notes": ["Spin–orbit coupling, which is left out, splits a partly filled f shell, and may change this gap markedly.", "The remaining notes are on the crystal's structure and ground state.", "A partly filled 5f shell has several states in r²SCAN, and a calculation can end in one that is up to 0.1 eV per atom above the lowest, with another gap and another ranking of the magnetic orders.", "The ground state's moments on neptunium are the spins alone, without the orbital moments that spin–orbit coupling brings. The real moments on neptunium, and their order, may be quite different, or they may vanish.", "r²SCAN puts the filled 5f levels of neptunium too high and the empty ones too low, so the real gap may be much wider than r²SCAN's, as it was by 1.5 to 2 eV in our tests of three dioxides.", "r²SCAN can choose the wrong magnetic order, or give one to a crystal that really has none."], "caution": "The crystal's structure or ground state is in some doubt; see the notes after the results.", "values": {"band_gap_eV": 1.97, "gap_type": "direct", "valence_top_at": "L", "conduction_bottom_at": "L", "least_direct_gap_eV": 1.97, "band_gap_with_spin_orbit_eV": null}, "structure": {"cell": {"a": 3.828, "c": 9.465}, "sites": [["Ce", "2d", "1/3", "2/3", 0.3334], ["Np", "1a", 0, 0, 0], ["O", "2c", 0, 0, 0.2479], ["O", "2d", "1/3", "2/3", 0.0808], ["O", "2d", "1/3", "2/3", 0.5835]], "relaxed_in": "r²SCAN", "starting_structure": "a guess, made by putting other elements into another crystal's structure, and relaxing or resizing it with learned potentials"}, "ground_state": {"method": "r²SCAN", "program": "dft", "energy_above_hull_meV_per_atom": 0, "band_gap_eV": 0.51, "band_gap_with_spin_orbit_eV": 0.37, "magnetic_order": "ferromagnetic", "kind_of_order_is_decided_in_this_method": false}, "notes_on_the_results": {"notes": ["Both edges belong to the majority spin.", "HSE06 with spin–orbit coupling isn't set up here for magnets. The change that the coupling makes in r²SCAN would leave a gap of 1.83 eV, but what it does to this partly filled shell there needn't hold in HSE06.", "The remaining notes are on the crystal's structure and ground state.", "A run with spin–orbit coupling can settle in several states, so it was started both afresh and from the saved density of a run without the coupling. The start from the density gives the values with the coupling, since it ended 9 meV per Np atom below the fresh start, which had a gap of 0.29 eV. These starts can't rule out a still lower state. Each run that read the density was on the DFT code, and its time includes a repeat of the run that saved it.", "The magnetic order is undecided, since the states that were compared may fill their orbitals differently."]}, "run_times": {"this_property": ["HSE06 single point with band energies, 2 runs (9 atoms, 72 k-points, bands at 5 k-points, spin-polarised): 99 s to 3.3 min each on 16 vCPUs (AMD EPYC).", "PBEsol+U single point, 2 runs (9 atoms, 36 k-points, spin-polarised): 6 to 8 s each on 4 vCPUs (AMD EPYC).", "PBEsol+U search for the lowest filling of the orbitals (9 atoms, 36 k-points, spin-polarised, light settings): 37 s on 4 vCPUs (AMD EPYC).", "Together these used 82 vCPU-minutes."]}}